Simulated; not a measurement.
{"formula": "ErTi2Ga4", "space_group": "I4/mmm", "property": "electric field gradients and quadrupole couplings", "method": {"name": "r²SCAN", "program": "our DFT code", "known_error": "In our tests on 74 crystals, none a known magnet or with a U, 83 quadrupole couplings lay typically 10% from the measured ones, but small ones can be far off, and in four salts with nearly degenerate d orbitals Fe's Mössbauer splittings were mostly 1.6 to 3 times too large."}, "notes": ["The gradients are for atoms at rest. Vzz is the tensor's principal value of largest size. A coupling is the size of eQVzz/h, for the isotope's tabulated quadrupole moment Q (Stone, IAEA, INDC(NDS)-0833, 2021).", "The gradients are those of the magnetic state, whose order, uneven filling of the orbitals or slight distortion can give a site a gradient or an asymmetry that the structure's symmetry forbids. Where it makes a site's atoms differ, the largest is given. An NQR line leaves out the hyperfine field of that order, which would split it.", "In our tests on five metals of lanthanides with 4f in the core, each relaxed in both codes, our DFT code's and VASP's gradients at atoms other than the lanthanide and Pt differed by up to a quarter, and small ones and their asymmetries by more.", "Any hyperfine field from the 4f moments of Er is left out.", "The remaining notes are on the crystal's structure and ground state.", "Er is calculated as trivalent, with its 4f electrons held in the core, so their moment and levels are left out. Its PAW file is pslibrary's, regenerated with an added f projector that was set by agreement with VASP.", "r²SCAN can give a metal moments that are too large, or that the real one lacks, and can choose the wrong order."], "caution": "Some of these results are doubtful; see the notes after them.", "structure": {"cell": {"a": 6.647, "c": 5.529}, "sites": [["Er", "2a", 0, 0, 0], ["Ti", "4d", 0, 0.5, 0.25], ["Ga", "8h", 0.305, 0.305, 0]], "relaxed_in": "r²SCAN", "starting_structure": "a measured one from the Crystallography Open Database"}, "values": {"sites": {"Er": {"Vzz_1e21_V_per_m2": null}, "Ti": {"Vzz_1e21_V_per_m2": -2.5, "asymmetry": 0.0, "isotope": "49Ti", "quadrupole_coupling_size_MHz": 14.9, "highest_NQR_line_MHz": 3.2}, "Ga": {"Vzz_1e21_V_per_m2": -6.65, "asymmetry": 0.37, "Vzz_axis": "at right angles to c", "isotope": "69Ga", "quadrupole_coupling_size_MHz": 27.5, "highest_NQR_line_MHz": 14.1}}}, "ground_state": {"method": "r²SCAN", "program": "our DFT code", "energy_above_hull_meV_per_atom": 7, "magnetic_order_without_4f_moments": "antiferromagnetic"}, "notes_on_the_results": {"notes": ["In 10²¹ V/m², Vzz comes out as +16.2 (asymmetry 0.00) at Er. That isn't given as a value, since the 4f electrons are frozen as a round shell, which leaves out their own gradient.", "By Löwdin's projections, Ga's p orbital along the axis of Vzz holds 0.89 electrons, and the two across it 0.76 each on average. These counts move charge from anions to cations, so they compare only between sites with like neighbours, and to about 0.03 electron. In our tests an imbalance of under 0.2 electron followed the gradient poorly.", "At Ti, a coarser mesh of k-points may change the gradient by up to a quarter, or by 0.04 × 10²¹ V/m² where it is small."]}, "run_times": {"this_property": ["Our DFT code, r²SCAN single point with electric field gradients, 2 runs (14 atoms, spin-polarised): 40 s (360 k-points) and 65 s (768 k-points) on 16 vCPUs (AMD EPYC).", "Our DFT code, r²SCAN single point (14 atoms, 360 k-points, spin-polarised): 31 s on 16 vCPUs (AMD EPYC).", "Together these used 36 vCPU-minutes."]}}